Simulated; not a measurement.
{"formula": "BaYRh4", "space_group": "F-43m", "property": "orbital make-up of the electronic states", "method": {"name": "r²SCAN, with Löwdin's projections of the states", "program": "our DFT code", "known_error": "In our tests on 61 crystals, our DFT code and VASP agreed within 0.05 eV on a centre and 1 point on a share nine times in ten, but another choice of orbitals often changes a share by 10 to 60% of itself, and typically moves a centre by 0.1 eV, or by 0.3 for an early metal's d and 0.7 for a metal's p."}, "notes": ["Our DFT code projects the states on free atoms' orbitals, made orthogonal by Löwdin's method, and our own script averages over energy, so counts and shares are approximate.", "A shell's centre is the mean energy of the middle 80% of its filled states, over all its element's atoms, and its marks are the means around their 10% and 90% points. Its count includes its share of the bonds, so a formally empty shell has one too.", "Energies are from the Fermi level, and states are counted down to −12 eV, or −17 for Ba 5p and Y 4d. A shell may have gaps between its marks, so its centre is a mean and needn't be a level. Weight in a distant band can pull a mark far out, and the centre too.", "Densities of states are of both spins, and are converged to about 5%, except beside narrow peaks and in dips. Those at the Fermi level are averaged over about 0.1 eV, so beside a steep edge they take in its tail.", "The rest of the states lies in shells that aren't named, such as most elements' outer s, or in no orbital, as between the atoms. Most metals' empty p shells aren't projected on, so their neighbours' counts and shares take in part of that weight.", "The empty d shell of Ba is projected on for the shares, and not for the counts.", "The d shells of Ba and Y are wide enough to take in part of the neighbours' states, so their weight in the filled states and at the Fermi level can be too high.", "These states are calculated without spin–orbit coupling, which would split Ba 5p."], "values": {"filled_shells": {"Ba 5p": {"electrons_per_atom": 5.8, "centre_eV": -12.86, "lower_mark_eV": -12.9, "upper_mark_eV": -10.7}, "Y 4d": {"electrons_per_atom": 2.1, "centre_eV": -2.28, "lower_mark_eV": -5.7, "upper_mark_eV": -0.7}, "Rh 4d": {"electrons_per_atom": 8.4, "centre_eV": -2.07, "lower_mark_eV": -3.8, "upper_mark_eV": -0.5}}, "states_at_the_fermi_level_per_eV_per_atom": 0.71, "mean_states_per_eV_per_atom_in_ranges_from_the_fermi_level": {"−1.5 to 0 eV": 1.59, "−0.3 to 0 eV": 1.3, "0 to 0.3 eV": 0.52, "0 to 1.5 eV": 0.55}, "shares_at_the_fermi_level_percent": {"Rh 4d": 82, "Y 4d": 5, "Ba 5d": 5, "the rest": 7}, "states_at_the_fermi_level_per_eV_per_atom_of_its_element": {"Ba 5d": 0.22, "Y 4d": 0.22, "Rh 4d": 0.88}}, "structure": {"cell": {"a": 7.664}, "sites": [["Ba", "4a", 0, 0, 0], ["Y", "4c", 0.25, 0.25, 0.25], ["Rh", "16e", 0.6245, 0.6245, 0.6245]], "relaxed_in": "r²SCAN", "starting_structure": "a calculated one from the Alexandria database"}, "ground_state": {"method": "r²SCAN", "program": "our DFT code", "energy_above_hull_meV_per_atom": 79, "magnetic_order": "none"}, "notes_on_the_results": {"notes": ["Within 1.5 eV of the Fermi level the density of states, per eV and atom and averaged over about 0.1 eV, is highest (3.26) at −0.70 eV. It stays above half of that from −0.93 to −0.53 eV. Within 1.5 eV of the Fermi level it is lowest (0.36) at the upper end of that range."]}, "run_times": {"this_property": ["Our DFT code, r²SCAN single point with density of states, 2 runs (6 atoms, 8×8×8 k-mesh, 15×15×15 k-mesh for the density of states): 60 to 72 s each on 4 vCPUs (Intel Xeon).", "Of these, the runs added for the analysis of the shells (methods run: r²SCAN) used 4.0 vCPU-minutes.", "Of these, the runs added for the analysis of the Fermi level (methods run: r²SCAN) used 4.8 vCPU-minutes.", "A calculation may also rest on runs that weren't added for it."]}}